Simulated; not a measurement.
{"formula": "RbPbLaBr6", "space_group": "P-31c", "property": "band gap", "method": {"name": "HSE06, without phonons or spin–orbit coupling, but for the values that name the coupling", "program": "dft", "known_error": "In our tests on ten halides of Tl or Pb, HSE06 without spin–orbit coupling missed the measured gap by 0.3 eV on average, either way."}, "notes": ["HSE06's band edges were sought on its k-mesh, at points where the ground state's bands lie at or near their edges, and where its own levels pointed to a narrower gap. So a place that symmetry doesn't fix is usually taken from those bands, and is only rough.", "The change that spin–orbit coupling makes to the gap is from HSE06 made self-consistent with it.", "In our tests on five halides of Tl or Pb, HSE06's gap with the coupling was 0.4 to 1.0 eV narrower than the measured one.", "Coordinates of k are in the reciprocal axes of the conventional cell."], "values": {"band_gap_eV": 5.11, "gap_type": "indirect, but nearly direct", "valence_top_at": "near k = (0.27, 0.2, 0)", "conduction_bottom_at": "near k = (0.63, −0.27, 0.17)", "least_direct_gap_eV": 5.12, "least_direct_gap_at": "near k = (0.63, −0.27, 0.17)", "band_gap_with_spin_orbit_eV": 4.23, "gap_type_with_spin_orbit": "direct, or nearly so", "least_direct_gap_with_spin_orbit_eV": 4.23}, "structure": {"cell": {"a": 7.771, "c": 13.862}, "sites": [["Rb", "2b", 0, 0, 0], ["Pb", "2c", "1/3", "2/3", 0.25], ["La", "2d", "2/3", "1/3", 0.25], ["Br", "12i", 0.0072, 0.3747, 0.628]], "relaxed_in": "r²SCAN+rVV10", "starting_structure": "a calculated one from the Alexandria database"}, "ground_state": {"method": "r²SCAN+rVV10", "program": "dft", "energy_above_hull_meV_per_atom": 74, "band_gap_eV": 4.1, "band_gap_with_spin_orbit_eV": 3.67, "magnetic_order": "none"}, "notes_on_the_results": {"notes": ["At their nearest, the two edges' k-points lie 0.16 Å⁻¹ apart."]}, "run_times": {"this_property": ["HSE06 single point with band energies, 2 runs (18 atoms, 12 k-points, bands at 4 k-points): 28 to 68 s each on 16 vCPUs.", "HSE06+SOC single point with band energies (18 atoms, 12 k-points, bands at 4 k-points): 4.1 min on 32 vCPUs (Intel Xeon).", "Together these used 2.6 vCPU-hours."]}}